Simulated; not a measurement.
{"formula": "C5H6N6S4", "space_group": "P-1", "property": "band gap", "method": {"name": "HSE06, without phonons or spin–orbit coupling, but for the values that name the coupling", "program": "dft", "known_error": ""}, "notes": ["Coordinates of k are in the reciprocal axes of the conventional cell."], "values": {"band_gap_eV": 3.43, "gap_type": "indirect", "valence_top_at": "zone-boundary point k = (0, 0.5, 0)", "conduction_bottom_at": "zone-boundary point k = (0.5, 0, 0)", "least_direct_gap_eV": 3.53, "least_direct_gap_at": "zone-boundary point k = (0.5, 0, 0)", "band_gap_with_spin_orbit_eV": 3.43}, "structure": {"cell": {"a": 5.373, "b": 7.089, "c": 13.403, "alpha": 82.73, "beta": 88.88, "gamma": 75.85}, "sites": [["C", "2i", 0.0946, 0.3148, 0.3279], ["C", "2i", 0.1324, 0.0621, 0.7641], ["C", "2i", 0.1437, 0.8043, 0.3784], ["C", "2i", 0.1693, 0.1853, 0.9492], ["C", "2i", 0.1799, 0.5013, 0.8089], ["H", "2i", 0.0382, 0.7578, 0.0587], ["H", "2i", 0.2128, 0.1286, 0.0282], ["H", "2i", 0.2244, 0.1739, 0.4644], ["H", "2i", 0.2828, 0.6837, 0.5178], ["H", "2i", 0.4405, 0.1256, 0.3648], ["H", "2i", 0.505, 0.6549, 0.4193], ["N", "2i", 0.0973, 0.1198, 0.5972], ["N", "2i", 0.1417, 0.5994, 0.6444], ["N", "2i", 0.2522, 0.0464, 0.679], ["N", "2i", 0.2776, 0.211, 0.3917], ["N", "2i", 0.2919, 0.4965, 0.7219], ["N", "2i", 0.3322, 0.7216, 0.4449], ["S", "2i", 0.1373, 0.3572, 0.1984], ["S", "2i", 0.194, 0.8281, 0.2493], ["S", "2i", 0.2776, 0.9736, 0.8813], ["S", "2i", 0.3266, 0.3858, 0.9227]], "relaxed_in": "r²SCAN+rVV10", "starting_structure": "a measured one from the Crystallography Open Database"}, "ground_state": {"method": "r²SCAN+rVV10", "program": "dft", "energy_above_hull_meV_per_atom": 240, "band_gap_eV": 2.61, "magnetic_order": "none"}, "notes_on_the_results": {"notes": ["Spin–orbit coupling doesn't change the gap in r²SCAN on this structure, and so is taken not to change HSE06's.", "The remaining notes are on the crystal's structure and ground state.", "Its volume ends 5% smaller than in the measured structure from which it began. The calculation leaves out thermal and zero-point expansion."]}, "run_times": {"this_property": ["HSE06 single point with band energies (42 atoms, 24 k-points, bands at 4 k-points): 42 s on 32 vCPUs (Intel Xeon).", "r²SCAN single point, 2 runs (42 atoms): 7 s (24 k-points) and 14 s (100 k-points) on 16 vCPUs (AMD EPYC).", "r²SCAN single point with band energies, 2 runs (42 atoms, 24 k-points): 11 s (bands at 29 k-points) and 16 s (bands at 83 k-points) on 16 vCPUs (AMD EPYC).", "r²SCAN+SOC single point with band energies (42 atoms, 24 k-points, with a search for the band edges over many further k-points): 19 s on 16 vCPUs (AMD EPYC).", "Together these used 40 vCPU-minutes.", "Of these, the runs added for a study of the band edges with spin–orbit coupling (methods run: r²SCAN, r²SCAN+SOC) used 18 vCPU-minutes.", "A calculation may also rest on runs that weren't added for it."]}}